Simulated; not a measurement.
{"formula": "GeSi15", "space_group": "P-1", "property": "spin–orbit splittings at the band edges", "method": {"name": "r²SCAN with spin–orbit coupling", "program": "dft", "known_error": "In our tests on 11 semiconductors with no atom heavier than tellurium, r²SCAN's split-off energies were typically 5% under the measured ones (in Carrier and Wei, arXiv:cond-mat/0403409), while its gaps are usually too narrow, and its spin splittings have had only one test against measurement (Sakano et al., arXiv:1205.3005)."}, "notes": ["The bands, and so the gap, were made self-consistent with spin–orbit coupling, with no atom moved.", "The crystal has an inversion, which with time reversal keeps every level twofold, so no band's spins are split.", "Coordinates of k are in the reciprocal axes of the conventional cell."], "structure": {"cell": {"a": 8.628, "b": 9.451, "c": 9.451, "alpha": 70.53, "beta": 68.59, "gamma": 68.58}, "sites": [["Ge", "2i", 0.1288, 0.4033, 0.0324], ["Si", "2i", 0.1255, 0.1518, 0.0313], ["Si", "2i", 0.1255, 0.4058, 0.2857], ["Si", "2i", 0.1242, 0.657, 0.2814], ["Si", "2i", 0.1247, 0.9062, 0.5314], ["Si", "2i", 0.1262, 0.1561, 0.7804], ["Si", "2i", 0.1254, 0.6566, 0.5306], ["Si", "2i", 0.1254, 0.9069, 0.7806], ["Si", "2i", 0.3741, 0.7181, 0.094], ["Si", "2i", 0.3739, 0.9688, 0.3436], ["Si", "2i", 0.3753, 0.4688, 0.5934], ["Si", "2i", 0.3755, 0.7197, 0.8431], ["Si", "2i", 0.3754, 0.2176, 0.3454], ["Si", "2i", 0.3764, 0.2183, 0.5944], ["Si", "2i", 0.3756, 0.9673, 0.0938], ["Si", "2i", 0.3791, 0.47, 0.841]], "relaxed_in": "r²SCAN", "starting_structure": "a calculated one from the Open Quantum Materials Database"}, "values": {"r²SCAN_gap_without_the_coupling_eV": 0.76, "r²SCAN_gap_with_the_coupling_eV": 0.74, "valence_top_at": "Γ", "conduction_bottom_at": "near k = (−0.25, 0.17, 0.17)", "valence_split_off_energy_eV": 0.063, "valence_spin_splitting_meV": 0, "valence_spin_splitting_coefficient_α_eV_Å": 0, "conduction_spin_splitting_meV": 0, "conduction_spin_splitting_coefficient_α_eV_Å": 0}, "ground_state": {"method": "r²SCAN", "program": "dft", "energy_above_hull_meV_per_atom": 2, "magnetic_order": "none"}, "notes_on_the_results": {"notes": ["Without the coupling, the valence edge at Γ has three levels within 4.3 meV. With it, the second pair of levels there lies 2.8 meV lower than the first, and the third 65 meV lower. That fits one threefold level which the crystal field has split, with a split-off energy of 63 meV, though the levels' orbitals weren't examined.", "Without the coupling, the conduction edge isn't a threefold level that lies clear of the other bands, so it gets no split-off energy.", "The remaining notes are on the crystal's structure and ground state.", "At its size, the gap in r²SCAN is typically 20 to 40% too narrow, by our tests, and can be under half the real one."]}, "run_times": {"this_property": ["r²SCAN+SOC single point with band energies (32 atoms, 36 k-points, with a search for the band edges over many further k-points): 49 s on 16 vCPUs (AMD EPYC)."]}}